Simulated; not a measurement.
{"formula": "CaMg2Ga2N4", "space_group": "Cm", "property": "Seebeck coefficient against doping and temperature", "of": {"carriers": "electrons"}, "method": {"name": "Boltzmann equation at a constant relaxation time, on r²SCAN's bands with spin–orbit coupling", "program": "The DFT code and BoltzTraP2 26.3.1", "known_error": "In our only tests with gaps over 1 eV in r²SCAN, on three oxides and TiCoSb, whose gaps reach 2.2 eV, it fell short of all 14 measured coefficients, typically by a third."}, "notes": ["BoltzTraP2 interpolated the bands from 387 k-points that symmetry leaves distinct, and misses further points near the edges by about 1 meV.", "Each mass is that of one parabolic band with as many electrons and the same conductivity or Seebeck coefficient.", "The values without an axis are for grains of all orientations side by side. In so low a symmetry the axes are the conductivity's principal ones, which are found anew at each doping and temperature.", "While one sign of carrier conducts, the coefficient depends on how the relaxation time changes with energy, and not on its length. The second set of values has scattering in proportion to the density of states, which in doped crystals missed measurements by more, nearly always falling short, and sometimes had the wrong sign.", "The highest power factor is sought among the dopings of 10¹⁷ to 10²¹ per cm³ that give the coefficient the carriers' own sign, and leave the Fermi level within 0.5 eV of the gap.", "Doping only moves the Fermi level in the static crystal's bands, which is crude at 10²¹ per cm³. Phonon drag and polarons are left out, and whether the crystal can be so doped or so heated isn't calculated.", "The remaining notes are on the crystal's structure and ground state.", "The gap in r²SCAN is typically 20 to 30% too narrow, by our tests."], "caution": "Some of these results are doubtful; see the notes after them.", "structure": {"cell": {"a": 11.35, "b": 3.291, "c": 8.157, "beta": 132.48}, "sites": [["Ca", "2a", 0, 0, 0], ["Mg", "2a", 0.2049, 0, 0.8536], ["Mg", "2a", 0.6699, 0, 0.4882], ["Ga", "2a", 0.4126, 0, 0.6173], ["Ga", "2a", 0.8525, 0, 0.2175], ["N", "2a", 0.2808, 0, 0.6911], ["N", "2a", 0.4386, 0, 0.1908], ["N", "2a", 0.6272, 0, 0.9137], ["N", "2a", 0.8484, 0, 0.4473]], "relaxed_in": "r²SCAN", "starting_structure": "a calculated one, made by putting other elements into a structure from the Materials Project or the Crystallography Open Database and relaxing it with the learned potential PET-OMat"}, "values": {"net_doping_per_cm3": [1e+18, 1e+19, 1e+20, 1e+21], "seebeck_coefficient_microvolt_per_K": {"300 K": [-302, -128, -34, null], "600 K": [-393, -204, -68, null], "900 K": [-449, -256, -98, null]}, "seebeck_coefficient_with_scattering_by_density_of_states_microvolt_per_K": {"300 K": [-252, -89, -15, null], "600 K": [-340, -155, -32, null], "900 K": [-392, -200, -52, null]}, "seebeck_coefficient_by_axis_microvolt_per_K": {"best conducting": {"300 K": [-302, -128, -35, null], "600 K": [-394, -205, -68, null], "900 K": [-449, -256, -99, null]}, "second": {"300 K": [-302, -128, -35, null], "600 K": [-394, -205, -68, null], "900 K": [-449, -256, -100, null]}, "third": {"300 K": [-302, -127, -33, null], "600 K": [-392, -203, -66, null], "900 K": [-447, -254, -96, null]}}, "conductivity_over_relaxation_time_1e18_per_ohm_m_s": {"300 K": [0.12, 1.2, 9.7, null], "600 K": [0.11, 1.1, 9.5, null], "900 K": [0.11, 1.1, 9.2, null]}, "conductivity_over_relaxation_time_by_axis_1e18_per_ohm_m_s": {"best conducting": {"300 K": [0.14, 1.3, 11, null], "600 K": [0.13, 1.3, 11, null], "900 K": [0.12, 1.2, 11, null]}, "second": {"300 K": [0.12, 1.2, 9.9, null], "600 K": [0.12, 1.1, 9.7, null], "900 K": [0.11, 1.1, 9.4, null]}, "third": {"300 K": [0.1, 1.0, 8.0, null], "600 K": [0.097, 0.94, 7.9, null], "900 K": [0.091, 0.89, 7.6, null]}}, "fermi_level_above_the_conduction_band_bottom_eV": {"300 K": [-0.02, 0.06, 0.31, null], "600 K": [-0.1, 0.03, 0.3, null], "900 K": [-0.21, -0.02, 0.28, null]}, "conductivity_mass_in_electron_masses": {"300 K": [0.23, 0.24, 0.29, null], "600 K": [0.25, 0.25, 0.3, null], "900 K": [0.26, 0.27, 0.31, null]}, "seebeck_mass_in_electron_masses": {"300 K": [0.22, 0.23, 0.25, null], "600 K": [0.23, 0.23, 0.25, null], "900 K": [0.24, 0.24, 0.25, null]}, "highest_power_factor_over_relaxation_time_1e10_W_per_m_K2_s": {"300 K": 1.9, "600 K": 5.3, "900 K": 9.4}, "doping_at_that_power_factor_per_cm3": {"300 K": 9e+18, "600 K": 3e+19, "900 K": 5e+19}, "seebeck_coefficient_at_that_power_factor_microvolt_per_K": {"300 K": -132, "600 K": -137, "900 K": -135}, "gap_of_these_bands_eV": 2.18}, "ground_state": {"method": "r²SCAN", "program": "dft", "energy_above_hull_meV_per_atom": 14, "magnetic_order": "none"}, "notes_on_the_results": {"notes": ["The bands have a gap of 2.18 eV, against a gap of 2.18 eV without spin–orbit coupling.", "Within 0.3 eV of their bottom, the conduction bands have minima at Γ (one valley).", "A null Seebeck coefficient at one doping is where the Fermi level would lie over 0.5 eV beyond the gap, which wasn't calculated."]}, "run_times": {"this_property": ["r²SCAN+SOC single point with band energies, 3 runs (9 atoms, 81 k-points): from 19 s (bands at 104 k-points) to 26 s (bands at 219 k-points) on 16 vCPUs (AMD EPYC), summing to 67 s.", "BoltzTraP2, band interpolation and Boltzmann transport (9 atoms, 14 bands, 387 irreducible k-points): 10 s on 4 vCPUs (Intel Xeon).", "BoltzTraP2, band interpolation and search for valleys (9 atoms, 14 bands, 387 irreducible k-points): 8 s on 4 vCPUs (Intel Xeon).", "Together these used 19 vCPU-minutes."]}}